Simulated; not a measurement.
{"formula": "MnFe", "space_group": "Imma", "property": "magnetic moments under pressure", "method": {"name": "r²SCAN, from cells of slightly less and more volume with the shape and atoms relaxed, at 0 K", "program": "dft", "known_error": "In our tests of r²SCAN on three strongly magnetic metals, the net moment's fall with pressure was within 12% of the measured one in two of them, but three times too small in YFe₂, and in 29 crystals whose d ln m/d ln V was 1 or more, another meta-GGA found no magnetic order in half, and typically differed by a factor of two in the rest."}, "notes": ["r²SCAN can give V, Cr or Mn moments that are too large, or that the real metal lacks, and may then make it far too soft. In one test, on ten metals in which a third or more of the atoms were of those elements and had at least 1 μB, three bulk moduli were 24 to 43% below the measured ones, and the rest within 18%.", "The remaining notes are on the crystal's structure and ground state.", "r²SCAN puts the magnetic metals Cr, Fe and Co too low in energy beside many of their compounds, so one that has been made can seem unstable, most of all where that element is among its competing phases.", "A non-collinear magnetic order, of which none was calculated, may be lower.", "r²SCAN can give a metal moments that are too large, or that the real one lacks, and can choose the wrong order.", "r²SCAN's large moments on Mn made several metals' volumes over 5% too large in our tests."], "caution": "The crystal's structure or ground state is in some doubt; see the notes after the results.", "structure": {"cell": {"a": 4.107, "b": 4.163, "c": 6.004}, "sites": [["Mn", "4e", 0, 0.25, 0.1141], ["Fe", "4e", 0, 0.25, 0.6293]], "relaxed_in": "r²SCAN", "starting_structure": "a calculated one from the Alexandria database"}, "values": {"log_moment_slope_with_log_volume": 0.72, "hydrostatic_bulk_modulus_GPa": 114}, "ground_state": {"method": "r²SCAN", "program": "dft", "energy_above_hull_meV_per_atom": 108, "magnetic_order": "antiferromagnetic"}, "notes_on_the_results": {"notes": ["With 2% less and more volume (steps of 0.02 in ln V), and the shape and atoms relaxed, in the same magnetic order, the pressure changes by +2.39 and −2.18 GPa, which is a bulk modulus of 114 GPa. Each 1% of volume changes a by 0.20%, b by 0.28% and c by 0.52%.", "The integral of the spin density's size, which is 3.28 μB per atom, changes by −1.48% when squeezed and by +1.42% when stretched, so d ln m/d ln V is 0.72.", "The remaining notes are on the crystal's structure and ground state.", "The crystal's relaxation moved far from the starting structure.", "The crystal's relaxation began in space group Pnma with 8 atoms in the primitive cell, and ended within 0.03 Å of the higher symmetry of space group Imma."]}, "run_times": {"this_property": ["r²SCAN relaxation in a fixed cell, 8 runs (8 atoms, 840 k-points, spin-polarised): from 7 s (1 step) to 19 s (4 steps) on 16 vCPUs (AMD EPYC), summing to 99 s."]}}